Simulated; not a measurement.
{"formula": "Sr4Cr3O10", "space_group": "I4/mmm", "property": "electric field gradients and quadrupole couplings", "method": {"name": "r²SCAN+U (U = 1 eV on Cr)", "program": "dft", "known_error": "In our tests on 74 crystals, none a known magnet or with a U, 83 quadrupole couplings lay typically 10% from the measured ones, but small ones can be far off, and in four salts with nearly degenerate d orbitals Fe's Mössbauer splittings were mostly 1.6 to 3 times too large."}, "notes": ["The gradients are for atoms at rest. Vzz is the tensor's principal value of largest size. A coupling is the size of eQVzz/h, for the isotope's tabulated quadrupole moment Q (Stone, IAEA, INDC(NDS)-0833, 2021). A site's number counts its element's sites in the structure's order.", "The gradients are those of the magnetic state, whose order, uneven filling of the orbitals or slight distortion can give a site a gradient or an asymmetry that the structure's symmetry forbids. Where it makes a site's atoms differ, the largest is given. An NQR line leaves out the hyperfine field of that order, which would split it.", "The remaining notes are on the crystal's structure and ground state.", "r²SCAN+U can choose the wrong magnetic order, or give one to a crystal that really has none."], "caution": "The crystal's structure or ground state is in some doubt; see the notes after the results.", "structure": {"cell": {"a": 3.858, "c": 27.247}, "sites": [["Sr", "4e", 0, 0, 0.2998], ["Sr", "4e", 0, 0, 0.4324], ["Cr", "2a", 0, 0, 0], ["Cr", "4e", 0, 0, 0.1384], ["O", "4c", 0, 0.5, 0], ["O", "4e", 0, 0, 0.0685], ["O", "4e", 0, 0, 0.2074], ["O", "8g", 0, 0.5, 0.1374]], "relaxed_in": "r²SCAN+U (U = 1 eV on Cr)", "starting_structure": "a calculated one from the Open Quantum Materials Database"}, "values": {"sites": {"Sr1": {"Vzz_1e21_V_per_m2": -3.67, "asymmetry": 0.49, "isotope": "87Sr", "quadrupole_coupling_size_MHz": 27.0, "highest_NQR_line_MHz": 4.42}, "Sr2": {"Vzz_1e21_V_per_m2": -1.38, "asymmetry": 0.07, "isotope": "87Sr", "quadrupole_coupling_size_MHz": 10.2, "highest_NQR_line_MHz": 1.7}, "Cr1": {"Vzz_1e21_V_per_m2": -6.46, "asymmetry": 0.13, "isotope": "53Cr", "quadrupole_coupling_size_MHz": 23.4, "highest_NQR_line_MHz": 11.7}, "Cr2": {"Vzz_1e21_V_per_m2": -7.39, "asymmetry": 0.33, "isotope": "53Cr", "quadrupole_coupling_size_MHz": 26.8, "highest_NQR_line_MHz": 13.6}, "O1": {"Vzz_1e21_V_per_m2": 8.29, "asymmetry": 0.3, "Vzz_axis": "at right angles to c (towards a neighbouring Cr)", "isotope": "17O", "quadrupole_coupling_size_MHz": 5.13, "highest_NQR_line_MHz": 1.51}, "O2": {"Vzz_1e21_V_per_m2": 4.44, "asymmetry": 0.02, "Vzz_axis": "along c (towards a neighbouring Cr)", "isotope": "17O", "quadrupole_coupling_size_MHz": 2.75, "highest_NQR_line_MHz": 0.825}, "O3": {"Vzz_1e21_V_per_m2": -3.88, "asymmetry": 0.69, "Vzz_axis": "at right angles to c", "isotope": "17O", "quadrupole_coupling_size_MHz": 2.4, "highest_NQR_line_MHz": 0.669}, "O4": {"Vzz_1e21_V_per_m2": 7.87, "asymmetry": 0.3, "Vzz_axis": "at right angles to c (towards a neighbouring Cr)", "isotope": "17O", "quadrupole_coupling_size_MHz": 4.87, "highest_NQR_line_MHz": 1.44}}}, "ground_state": {"method": "r²SCAN+U", "program": "dft", "energy_above_hull_meV_per_atom": 20, "magnetic_order": "antiferromagnetic"}, "notes_on_the_results": {"notes": ["By Löwdin's projections, O1's p orbital along the axis of Vzz holds 1.53 electrons, and the two across it 1.72 each on average; O2's p orbital along the axis of Vzz holds 1.57 electrons, and the two across it 1.66 each on average; O4's p orbital along the axis of Vzz holds 1.54 electrons, and the two across it 1.71 each on average. These counts move charge from anions to cations, so they compare only between sites with like neighbours, and to about 0.03 electron. So small an imbalance says little about the gradient.", "The remaining notes are on the crystal's structure and ground state.", "The electrons with a U may settle in several states, and this is the lowest that a search found in this cell.", "In our tests on oxides of tetravalent or pentavalent Cr, so narrow a gap in r²SCAN with a U was typically a quarter of HSE06's. So it may be several times too narrow, though the only one that we could set against measurement was too wide."]}, "run_times": {"this_property": ["r²SCAN+U single point with electric field gradients (34 atoms, 100 k-points, spin-polarised): 16 s on 16 vCPUs (AMD EPYC).", "r²SCAN+U single point (34 atoms, 100 k-points, spin-polarised): 54 s on 16 vCPUs (AMD EPYC).", "Together these used 19 vCPU-minutes."]}}